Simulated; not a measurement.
{"formula": "Sc4SnSbTe2", "space_group": "P2/m", "property": "Mössbauer parameters", "of": {"nucleus": "119Sn"}, "method": {"name": "r²SCAN+rVV10", "program": "dft", "known_error": "In our tests its isomer shifts missed 27 measured ones by 0.12 mm/s on average, and its splittings were typically a quarter off, and too large for tin(II)."}, "notes": ["The parameters are for atoms at rest. Velocities are for the γ ray of 23.87 keV. The splitting has the sign of eQVzz, for the excited level's tabulated quadrupole moment Q of −132 mb (Stone, IAEA, INDC(NDS)-0833, 2021).", "The isomer shift is against CaSnO₃ or SnO₂, from the density at the nucleus by a straight line that is fitted to the measured shifts of 27 sites. How well it ranks similar crystals hasn't been tested.", "Spin–orbit coupling is left out, which can move the gradients at and beside Sn, Sb and Te. In our tests it moved some heavy elements' by next to nothing, and Bi's in Bi₂Se₃ by over half."], "caution": "Some of these results are doubtful; see the notes after them.", "structure": {"cell": {"a": 7.183, "b": 4.14, "c": 7.214, "beta": 109.28}, "sites": [["Sc", "2m", 0.2514, 0, 0.7631], ["Sc", "2n", 0.2433, 0.5, 0.2371], ["Sn", "1a", 0, 0, 0], ["Sb", "1e", 0.5, 0.5, 0], ["Te", "1f", 0, 0.5, 0.5], ["Te", "1g", 0.5, 0, 0.5]], "relaxed_in": "r²SCAN+rVV10", "starting_structure": "a calculated one from the Alexandria database"}, "values": {"sites": {"Sn": {"isomer_shift_mm_per_s": 1.89, "quadrupole_splitting_mm_per_s": 0.03}}}, "ground_state": {"method": "r²SCAN+rVV10", "program": "dft", "energy_above_hull_meV_per_atom": 24, "magnetic_order": "none"}, "notes_on_the_results": {"notes": ["At Sn, a coarser mesh of k-points changes the quadrupole splitting by 0.01 mm/s.", "So its gradient, in 10²¹ V/m², isn't given as a value: Vzz = −0.37 towards a neighbouring Sc and η = 0.82.", "By Löwdin's projections, Sn's valence shell holds 1.47 s and 3.50 p electrons, of which the p orbital along the axis of Vzz holds 1.17 electrons, and the two across it 1.17 each on average. These counts move charge from anions to cations, so they compare only between sites with like neighbours, and to about 0.03 electron. In our tests an imbalance of under 0.2 electron followed the gradient poorly. In a few test crystals an s electron was worth about +3.6 mm/s of shift, and a p electron −0.4."]}, "run_times": {"this_property": ["r²SCAN+rVV10 single point with electric field gradients, 2 runs (8 atoms): 23 s (972 k-points) and 33 s (1,920 k-points) on 16 vCPUs (AMD EPYC).", "r²SCAN+rVV10 single point (8 atoms, 420 k-points): 21 s on 16 vCPUs (AMD EPYC).", "Together these used 21 vCPU-minutes."]}}